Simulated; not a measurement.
{"formula": "CdS", "space_group": "P6_3mc", "property": "point defect", "of": {"defect": "Cd vacancy", "site": ["Cd", "2b", "1/3", "2/3", 0.2502]}, "method": {"name": "HSE06 supercell at one k-point, with the atoms held where r²SCAN+rVV10 left them after a search in PBEsol, and corrected for its size", "program": "VASP 6.6.1, with our DFT code for the band gap and the permittivities, and pydefect 0.10.1 for the correction", "known_error": "This sort of defect wasn't checked systematically, but donors' levels deeper than 0.1 eV were 0.3 eV from measured ones on average, and anion vacancies' 0.5 eV; it binds localised holes less deeply than our study in r²SCAN, by up to 2 eV in the widest gaps."}, "notes": ["Charges from +4 to −2 were calculated, in a supercell of 56 atoms whose images lie 11.0 Å apart. There, at one mean-value k-point, away from Γ, VASP relaxed 35 defect structures with PBEsol, and then, with r²SCAN+rVV10, the best at each charge that the defect held. A relaxation stops, often at its first step in the second functional, once it is predicted to gain under 4 meV more in the first or 8 meV in the second, and that gain is counted. One that runs out of steps may have up to 50 meV left. The size correction (after Kumagai and Oba) uses a static permittivity of 8.7 to 9.0 by axis. Of two sites it is on the one that is lowest at a charge of −2, by 0.01 eV in PBEsol. Its other charges were started only there, and on another site its levels may differ.", "VASP then ran HSE06 on six of the defect's structures and on the perfect cell, with the atoms held. Those are the states that were stable in r²SCAN or might become so, and the hybrid hasn't tested any other charge. The valence-band top is the perfect cell's highest level, moved by r²SCAN's step from its k-point to the true top, and the gap of 2.2 eV is HSE06's by our DFT code.", "Only the nearest neighbours are listed, so longer bonds may be left out.", "The remaining notes are on the crystal's structure and ground state.", "A crystal with this formula and space group has been made, but this one began from another, predicted structure, and needn't have the same arrangement of atoms.", "The gap in r²SCAN+rVV10 is typically 20 to 30% too narrow, by our tests."], "caution": "Some of these results are doubtful; see the notes after them.", "structure": {"cell": {"a": 4.141, "c": 13.489}, "sites": [["Cd", "2a", 0, 0, 0], ["Cd", "2b", "1/3", "2/3", 0.2502], ["S", "2a", 0, 0, 0.188], ["S", "2b", "1/3", "2/3", 0.4382]], "relaxed_in": "r²SCAN+rVV10", "starting_structure": "a calculated one from the Alexandria database"}, "values": {"host_band_gap_eV": 2.18, "stable_charges": [4, 2, 0, -2], "further_charges_may_be_stable": true, "transition_levels": [{"charges": "+4/+2", "above_valence_band_eV": 0.03, "below_conduction_band_eV": 2.15}, {"charges": "+2/0", "above_valence_band_eV": 0.77, "below_conduction_band_eV": 1.41}, {"charges": "0/-2", "above_valence_band_eV": 1.11, "below_conduction_band_eV": 1.07}]}, "ground_state": {"method": "r²SCAN+rVV10", "program": "our DFT code", "energy_above_hull_meV_per_atom": 0, "magnetic_order": "none"}, "notes_on_the_results": {"notes": ["As the Fermi level rises through the gap, the defect's charge goes from +4 to +2, then 0, then −2. (+4/+2) lies 0.03 eV above the valence-band top and 2.15 eV below the conduction-band bottom. It takes more than one electron at once (negative U), and there the charge +3 lies 0.22 eV higher. (+2/0) lies 0.77 eV above the valence-band top and 1.41 eV below the conduction-band bottom. It takes more than one electron at once, and there the charge +1 lies at most 0.77 eV higher (which is what a free hole adds to the charge of 0), so the size of any negative U isn't known. (0/−2) lies 1.11 eV above the valence-band top and 1.07 eV below the conduction-band bottom. It takes more than one electron at once (negative U), and there the charge −1 lies 0.18 eV higher.", "Counting from the valence-band top, the study from r²SCAN+rVV10's energies, in the same gap, has (+2/0) at 0.62 eV; (0/−1) unsettled at 0.64 eV; (−1/−2) at 1.23 eV. That study's energy at a charge of −1 isn't plain r²SCAN's, whose self-interaction tends to spread a carrier. The trapped hole's energy is taken from its orbital, as calculated in the same structure without that carrier.", "At a charge of −2, its 4 nearest S (at first 2.53 Å away) move about 0.2 Å inwards. At a charge of 0, one S atom nearby moves 1.0 Å towards the site, and then has 1 S at 2.10 Å and 1 Cd at 2.56 Å, while one other S atom moves 1.0 Å towards the site. At a charge of +2, one S atom nearby moves 2.4 Å, into the empty site, and then has 2 S at 2.10 Å. At a charge of +4, one S atom nearby moves 2.3 Å, into the empty site, and then has 2 S at 1.98 to 2.11 Å, while one other S atom moves 2.2 Å towards the site, and 4 atoms have between them formed 3 S–S bonds of 1.98 to 2.12 Å.", "With self-interaction taken out, the study in r²SCAN traps a hole 1.23 eV from the valence-band top, at a charge of −1. Methods can differ by half an eV or more on such a carrier, even on one structure.", "At a charge of 0 or above, the vacancy's holes can bond the anions around it in many ways. So further starting structures brought those anions together, or moved one towards the empty site. The most promising new structures, if any, were also relaxed in r²SCAN+rVV10, and count where it finds them clearly lower. A still lower one isn't ruled out. That near the valence-band top, and at so high a charge, (+4/+2) may not lie in the gap at all, given the error of the correction for the cell's size."]}, "run_times": {"this_property": ["Our DFT code, r²SCAN single point, 2 runs (8 atoms): 5 s (72 k-points) and 13 s (243 k-points) on 4 vCPUs (AMD EPYC).", "Our DFT code, r²SCAN single point with band energies, 3 runs (8 atoms): from 8 s (72 k-points, bands at 46 k-points) to 10 s (147 k-points, bands at 4 k-points) on 4 vCPUs (AMD EPYC), summing to 27 s.", "Our DFT code, HSE06 single point (8 atoms, 72 k-points): 27 s on 16 vCPUs (AMD EPYC).", "Our DFT code, r²SCAN DFPT Γ-point phonons, permittivity and Born charges with their ground state (8 atoms, 98 k-points, 300-point k-mesh for the density and further k-points of its own for the field's response): 65 s on 16 vCPUs (AMD EPYC).", "pydefect, finite-size charge corrections, 47 runs: 2 to 7 s each on 4 vCPUs, summing to 1.9 min.", "Its runs, timed or not, include those on the perfect crystal, and the semilocal search for the defect's structures."]}}